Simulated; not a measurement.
{"formula": "Sr2GdOsO6", "space_group": "P2_1/c", "property": "band gap", "method": {"name": "HSE06, without phonons or spin–orbit coupling", "program": "dft", "known_error": "In our one test on a magnet of a 4d or 5d metal HSE06's gap was about 2 eV wider than the measured one, and in 44 magnetic insulators of 3d metals it missed by 0.7 eV on average."}, "notes": ["Whether the gap is direct is judged in the zone of the magnetic cell, which is twice as large as the crystal's primitive cell and folds its bands.", "Spin–orbit coupling, which is left out, may change this gap.", "The remaining notes are on the crystal's structure and ground state.", "The magnetic orders were compared without spin–orbit coupling, which is strong on Os, and can change which is lowest.", "r²SCAN can choose the wrong magnetic order, or give one to a crystal that really has none."], "values": {"band_gap_eV": 2.15, "gap_type": "direct", "least_direct_gap_eV": 2.15, "band_gap_with_spin_orbit_eV": null}, "structure": {"cell": {"a": 5.806, "b": 5.879, "c": 10.048, "beta": 124.88}, "sites": [["Sr", "4e", 0.26, 0.0386, 0.7506], ["Gd", "2a", 0, 0, 0], ["Os", "2d", 0.5, 0, 0.5], ["O", "4e", 0.1893, 0.0226, 0.2687], ["O", "4e", 0.2709, 0.6952, 0.0408], ["O", "4e", 0.3523, 0.229, 0.0437]], "relaxed_in": "r²SCAN", "starting_structure": "a calculated one from the Open Quantum Materials Database"}, "ground_state": {"method": "r²SCAN", "program": "dft", "energy_above_hull_meV_per_atom": 0, "band_gap_eV": 0.95, "band_gap_with_spin_orbit_eV": 0.86, "magnetic_order": "antiferromagnetic"}, "notes_on_the_results": {"notes": ["HSE06 with spin–orbit coupling isn't set up here for magnets. The change that the coupling makes in r²SCAN would leave a gap of 2.06 eV, but what it does to this partly filled shell there needn't hold in HSE06."]}, "run_times": {"this_property": ["HSE06 single point with band energies (40 atoms, 18 k-points, bands at 7 k-points, spin-polarised): 78 s on 32 vCPUs (Intel Xeon)."]}}